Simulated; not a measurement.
{"formula": "CaNiP4O12", "space_group": "C2/c", "property": "electronic permittivity and Born charges", "method": {"name": "HSE06 perturbation theory, with the ions held, on the structure from r²SCAN+U (U = 2.4 eV on Ni), in its magnetic order", "program": "dft", "known_error": "In our tests of HSE06 on 15 magnetic insulators, beside four in which it gave no value or didn't finish, the electronic permittivity was typically 6% from the measured one, and no crystal's mean error was much over 10%, except in two compounds of Eu, whose values were 20 and 51% too high."}, "notes": ["The indices and the reflectance, at normal incidence, hold well below the gap and above the vibrations, and the polarisability is by Clausius and Mossotti's relation. A single permittivity is a mean over directions, and the single index and the reflectance follow from the mean electronic permittivity. The principal indices are listed lowest first, and the birefringence is their spread.", "Tensors have x along a and y in the plane of a and b, and a Born tensor is that of the atom at its site's listed position, with a row for each direction of the field. An element's sites are numbered in the structure's order.", "The structure's stability wasn't tested in HSE06.", "The remaining notes are on the crystal's structure and ground state.", "In our tests on oxides of divalent Mn or Ni, the gap in r²SCAN with a U was mostly too narrow, by up to 1.8 eV.", "r²SCAN+U can choose the wrong magnetic order, or give one to a crystal that really has none."], "structure": {"cell": {"a": 12.15, "b": 8.711, "c": 9.785, "beta": 118.21}, "sites": [["Ca", "4e", 0, 0.5509, 0.25], ["Ni", "4c", 0.25, 0.25, 0], ["P", "8f", 0.0024, 0.2195, 0.4704], ["P", "8f", 0.1919, 0.0017, 0.6975], ["O", "8f", 0.0393, 0.3609, 0.4209], ["O", "8f", 0.0583, 0.2346, 0.9266], ["O", "8f", 0.0863, 0.1188, 0.1789], ["O", "8f", 0.1227, 0.1121, 0.5512], ["O", "8f", 0.2119, 0.4163, 0.8289], ["O", "8f", 0.2356, 0.0849, 0.845]], "relaxed_in": "r²SCAN+U (U = 2.4 eV on Ni)", "starting_structure": "a calculated one from the Materials Project"}, "values": {"electronic_permittivity": 2.52, "refractive_index": 1.59, "principal_refractive_indices": [1.576, 1.586, 1.602], "birefringence": 0.026, "reflectance_below_the_gap": 0.052, "electronic_polarisability_Å3_per_formula_unit": 18.3, "electronic_permittivity_tensor": [[2.5, 0, 0.01], [0, 2.57, 0], [0.01, 0, 2.49]], "born_charges_e": [{"site": "Ca", "mean": 2.59, "tensor": [[2.5, 0, -0.04], [0, 2.75, 0], [0.13, 0, 2.53]]}, {"site": "Ni", "mean": 2.28, "tensor": [[2.33, 0.27, -0.24], [0.13, 2.25, 0.05], [-0.32, 0.31, 2.28]]}, {"site": "P1", "mean": 3.53, "tensor": [[3.53, 0.11, 0.09], [-0.32, 3.8, 0.25], [0.23, -0.39, 3.25]]}, {"site": "P2", "mean": 3.6, "tensor": [[3.48, -0.55, 0.46], [-0.12, 3.68, 0.09], [0.32, 0.38, 3.65]]}, {"site": "O1", "mean": -1.51, "tensor": [[-1.23, -0.46, 0.26], [-0.37, -1.99, 0.44], [0.18, 0.5, -1.31]]}, {"site": "O2", "mean": -1.57, "tensor": [[-2.07, -0.14, 0.34], [-0.33, -1.26, 0.37], [0.27, 0.16, -1.38]]}, {"site": "O3", "mean": -1.63, "tensor": [[-1.52, 0.66, -0.44], [0.7, -1.85, 0.69], [-0.43, 0.64, -1.52]]}, {"site": "O4", "mean": -1.72, "tensor": [[-1.44, 0.74, -0.69], [0.64, -1.88, 0.9], [-0.63, 0.92, -1.84]]}, {"site": "O5", "mean": -1.65, "tensor": [[-2.16, -0.61, 0.08], [-0.51, -1.53, 0.38], [0, 0.33, -1.27]]}, {"site": "O6", "mean": -1.49, "tensor": [[-1.01, 0.15, 0.05], [0.16, -1.48, -0.72], [0.15, -0.8, -1.98]]}]}, "ground_state": {"method": "r²SCAN+U", "program": "dft", "energy_above_hull_meV_per_atom": 2, "magnetic_order": "antiferromagnetic"}, "run_times": {"this_property": ["HSE06 single point (36 atoms, 9 k-points, spin-polarised): 1.7 min on 16 vCPUs (Intel Xeon).", "HSE06 DFPT permittivity and Born charges with their ground state (36 atoms, 9 k-points, further k-points of its own for the field's response, spin-polarised): 8.7 min on 32 vCPUs (Intel Xeon).", "Together these used 5.1 vCPU-hours."]}}